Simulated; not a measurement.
{"formula": "SiB3", "space_group": "Imma", "property": "point defect", "of": {"defect": "Ga on Si's site", "site": ["Si", "8h", 0, 0.1545, 0.0025]}, "method": {"name": "DD-RSH-CAM supercell at one k-point, with the atoms held where r²SCAN left them after a search in PBEsol, and corrected for its size", "program": "VASP 6.6.1, with our DFT code for the band gap and the permittivities, our DFT code for the step to the valence-band top, and pydefect 0.10.1 for the correction", "known_error": "Four deep acceptors' levels were 0.4 to 1.2 eV deeper than measured. Any check of this hybrid's levels against measurement, here or in the notes, used r²SCAN's step from the supercell's highest filled level to the valence-band top. None was repeated with the hybrid's own step, which is used here. That step is calculated in our DFT code, and is taken to be the same in VASP."}, "notes": ["Only the nearest neighbours are listed, so longer bonds may be left out.", "The remaining notes are on the crystal's structure and ground state.", "The gap in r²SCAN is typically 20 to 30% too narrow, by our tests."], "caution": "Some of these results are doubtful; see the notes after them.", "values": {"host_band_gap_eV": 2.14, "stable_charges": [1, 0, -1], "transition_levels": [{"charges": "+1/0", "above_valence_band_eV": 0.3, "below_conduction_band_eV": 1.84}, {"charges": "0/-1", "above_valence_band_eV": 0.96, "below_conduction_band_eV": 1.18}]}, "structure": {"cell": {"a": 8.363, "b": 12.555, "c": 6.205}, "sites": [["Si", "8h", 0, 0.1545, 0.0025], ["Si", "8i", 0.2315, 0.25, 0.5637], ["B", "8h", 0, 0.0691, 0.7286], ["B", "8h", 0, 0.0744, 0.2764], ["B", "16j", 0.1107, 0.1126, 0.5027], ["B", "16j", 0.1749, 0.0016, 0.3447]], "relaxed_in": "r²SCAN", "starting_structure": "a calculated one from the Materials Project"}, "ground_state": {"method": "r²SCAN", "program": "our DFT code", "energy_above_hull_meV_per_atom": 0, "magnetic_order": "none"}, "notes_on_the_results": {"notes": ["Charges from +1 to −1 were calculated, in a supercell of 128 atoms whose images lie 10.4 Å apart. There, at one mean-value k-point, away from Γ, VASP relaxed seven defect structures with PBEsol, and then, with r²SCAN, the best at each charge that the defect held. A relaxation stops, often at its first step in the second functional, once it is predicted to gain under 4 meV more in the first or 8 meV in the second, and that gain is counted. One that runs out of steps may have up to 50 meV left. The size correction (after Kumagai and Oba) uses a static permittivity of 8.9 to 15.3 by axis. Of two sites it is on the one that is lowest at a charge of −1, by 0.36 eV in PBEsol. Its other charges were started only there, and on another site its levels may differ.", "VASP then ran DD-RSH-CAM on three of the defect's structures and on the perfect cell, with the atoms held. Those are the states that were stable in r²SCAN or might become so, and the hybrid hasn't tested any other charge. The valence-band top is the perfect cell's highest level, moved by DD-RSH-CAM's own step from its k-point to the true top, and the gap of 2.1 eV is DD-RSH-CAM's by our DFT code. The step from the perfect cell's highest filled level to the valence-band top is 0.16 eV, by two DD-RSH-CAM runs in our DFT code on r²SCAN's structures: the perfect supercell at its one k-point, and the crystal's own cell on a k-mesh. Having only one k-point shifts that level, usually downwards through the exact exchange, and counting the step from it cancels that error. DD-RSH-CAM's share of exact exchange falls from 100% at short range to 10% at long range, which is the inverse of the crystal's electronic permittivity, and is half way between at 0.3 Å.", "The study in r²SCAN doesn't give +1 as a stable charge. In the hybrid, our test of the orbitals doesn't show the last carriers there to be the band's own. They may still lie largely on the host's atoms, so that charge is less sure.", "As the Fermi level rises through the gap, the defect's charge goes from +1 to 0, then −1. (+1/0) lies 0.30 eV above the valence-band top and 1.84 eV below the conduction-band bottom. (0/−1) lies 0.96 eV above the valence-band top and 1.18 eV below the conduction-band bottom.", "Counting from the valence-band top, the study from r²SCAN's energies, in HSE06's gap of 2.2 eV, has (0/−1) at 1.09 eV. That puts (0/−1) 1.09 eV below HSE06's conduction-band bottom.", "At a charge of −1, it has 2 B at 1.97 to 2.01 Å and 1 Si at 2.42 Å, where Si had 2 B at 1.98 to 2.01 Å and 1 Si at 2.40 Å. At a charge of 0, with one unpaired electron and 62% of the atoms' spin on one Ga and two B, it has 2 B at 2.08 Å and 1 Si at 2.39 Å, where Si had 2 B at 1.98 to 2.01 Å and 1 Si at 2.40 Å. At a charge of +1, it has 2 B at 2.15 Å and 3 Si at 2.36 to 2.57 Å, where Si had 2 B at 1.98 to 2.01 Å and 3 Si at 2.40 to 2.58 Å."]}, "run_times": {"this_property": ["Our DFT code, r²SCAN DFPT permittivity and Born charges with their ground state (32 atoms, 72 k-points, further k-points of its own for the field's response): 34 s on 16 vCPUs (AMD EPYC).", "Our DFT code, RPA@r²SCAN dielectric matrix at one q-point with its ground state (32 atoms, 3 k-points, 1,359 empty bands, 150 eV screening cutoff): 36 s on 16 vCPUs (AMD EPYC).", "Our DFT code, DD-RSH-CAM single point (32 atoms, 36 k-points): 47 s on 16 vCPUs (AMD EPYC).", "Our DFT code, DD-RSH-CAM's screened stand-in single point with band energies (32 atoms, 36 k-points, bands at 2 k-points): 80 s on 16 vCPUs (AMD EPYC).", "Our DFT code, r²SCAN single point (32 atoms, 32 k-points): 9 s on 4 vCPUs (AMD EPYC).", "Our DFT code, HSE06 single point with band energies (32 atoms, 36 k-points, bands at 2 k-points): 71 s on 16 vCPUs (AMD EPYC).", "Our DFT code, r²SCAN single point with band energies (32 atoms, 75 k-points, bands at 4 k-points): 5 s on 16 vCPUs (AMD EPYC).", "Our DFT code, r²SCAN DFPT Γ-point phonons, permittivity and Born charges with their ground state (32 atoms, 72 k-points, further k-points of its own for the field's response): 85 s on 16 vCPUs (AMD EPYC).", "pydefect, finite-size charge corrections, 9 runs: 2 to 3 s each on 4 vCPUs, summing to 23 s.", "Our DFT code, DD-RSH-CAM single point of the perfect supercell for the step to the valence-band top (128 atoms, 1 k-point): 18 s on 16 vCPUs (Intel Xeon).", "Our DFT code, DD-RSH-CAM single point with band edges for the step to the valence-band top (32 atoms, 80 k-points): 41 s on 16 vCPUs (Intel Xeon).", "Its runs, timed or not, include those on the perfect crystal, and the semilocal search for the defect's structures."]}}